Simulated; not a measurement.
{"formula": "TiFeRuGa", "space_group": "I-4m2", "property": "magnetic ground state among collinear orders", "method": {"name": "r²SCAN", "program": "dft", "known_error": "On metals of V to Ni other than oxides and halides in our tests, it told rightly whether a magnet has a net moment or is an antiferromagnet in 82 of 96, made strong magnets' net moments 14% too large on average, and gave moments to 13 of 22 that have no magnetic order. Its competing phases and elements may have used any of our builds. Put on one zero, their energies agreed within 0.13 meV per atom in nine of ten, but about one magnetic run in fifty ended in another state."}, "notes": ["The moments are spins alone, and a site's is that within a sphere whose radius is about 0.4 of its atom's shortest bond.", "r²SCAN puts the magnetic metals Cr, Fe and Co too low in energy beside many of their compounds, so one that has been made can seem unstable, most of all where that element is among its competing phases.", "Plain r²SCAN's moments in the antiferromagnetic metals that we tested were about right where the measured ones are large, but 1 to 2 μB too high where those are about 2 μB or less. Plain r²SCAN also gives moments, small or large, to many metals that have no magnetic order."], "caution": "Some of these results are doubtful; see the notes after them.", "values": {"magnetic_order": "antiferromagnetic", "kind_of_order_is_decided_in_this_method": true, "net_moment_μB_per_formula_unit": 0.0, "site_moments_μB": {"Fe": [1.91, -1.91]}, "list_of_orders": [{"order": "spins opposed in half of the Fe–Fe pairs at 4.22 Å and all at 5.96 Å", "energy_meV_per_magnetic_atom": -14.1}, {"order": "parallel spins", "energy_meV_per_magnetic_atom": 0}, {"order": "the ground state's order (spins opposed in 2/3 of the Fe–Fe pairs at 4.22 Å and 1/3 at 5.96 Å)", "energy_meV_per_magnetic_atom": 11.5}, {"order": "spins opposed in 2/3 of the Fe–Fe pairs at 4.22 Å and none at 5.96 Å", "energy_meV_per_magnetic_atom": 47}]}, "structure": {"cell": {"a": 4.161, "c": 6.188}, "sites": [["Ti", "2a", 0, 0, 0], ["Fe", "2c", 0, 0.5, 0.25], ["Ru", "2d", 0, 0.5, 0.75], ["Ga", "2b", 0, 0, 0.5]], "relaxed_in": "r²SCAN", "starting_structure": "a calculated one from the Open Quantum Materials Database"}, "ground_state": {"method": "r²SCAN", "program": "dft", "energy_above_hull_meV_per_atom": 89}, "notes_on_the_results": {"notes": ["By their coarse meshes of k-points, the list's energies can be several meV off.", "The crystal's relaxation began in space group F-43m with 4 atoms in the primitive cell, and didn't keep that symmetry.", "Spins are opposed in all of the Fe–Fe pairs at 4.16 Å and in half at 4.27 Å. The spins form (111) layers 1.3 Å apart, two up and two down. In the usual cubic axes of the undistorted crystal, they are (210) layers.", "This is the lowest state found from nine collinear starts. The list's distances and energies, per Fe, are from rougher runs with fewer k-points, on the structure relaxed from parallel spins. With the two compared states relaxed and with the full k-points, this state lies 33 meV per Fe below parallel spins. The order that is lowest in the list ends 12.2 meV per Fe above this one. The list leaves out the state without moments, which lies at +158.", "By our own fit to the orders' energies, the couplings compete. So a non-collinear order, which this search leaves out, may be lower.", "This order ends lower than in the list, after a relaxation that strains the crystal by up to 3.7%."]}}